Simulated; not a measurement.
{"title": "HF replacing NH₂ on (*N)₂(*NH)Si(NH₂), with a neighbouring group of the surface as the proton's relay, on β-Si₃N₄(0001) with 6.0 NH₂ and 6.0 NH per nm²", "sort": "exchange of an end group", "process": "chemical etching, by neutral molecules or atoms in a vacuum, with no ions, light or solvent", "equation": "(*N)₂(*NH)Si(NH₂) + HF(g) → (*N)₂(*NH)SiF + NH₃(g)", "notation": "A star marks an atom that is bound to the rest of the solid, a dot a dangling bond, and (g) one molecule or atom in the gas.", "surface": "β-Si₃N₄(0001) with 6.0 NH₂ and 6.0 NH per nm².", "molecules": ["HF, hydrogen fluoride"], "series": [{"series": "A molecule breaks one of a surface atom's bonds (the etchant: HF; the surface: β-Si₃N₄(0001) with 6.0 NH₂ and 6.0 NH per nm²; the site: 1; the bond: to NH₂; the atom's end groups: (NH₂); the atom's bonds to the solid: 3)", "what_changes": "the proton's relay", "here": "a group of the surface"}, {"series": "A molecule breaks one of a surface atom's bonds (the etchant: HF; the proton's relay: a group of the surface; the atom's end groups: (NH₂); the atom's bonds to the solid: 3; the kind of bond: an end group's)", "what_changes": "the surface and its site", "here": "β-Si₃N₄(0001) with 6.0 NH₂ and 6.0 NH per nm²; site 1; (*N)₂(*NH)Si(NH₂); bond to NH₂"}], "method": {"slab": "The slab was cut from the bulk crystal, with five atomic planes. Its lowest layers are held at the bulk's places, and their cut bonds are capped with H. Its top was annealed with the learned potential PET-MAD-S 1.6, and r²SCAN+rVV10 then chose among several forms. For this record DFT relaxed all but the 60 held atoms of the slab's 159 (Si₄₅N₆₉H₄₅), in a periodic cell of 13.16 by 13.16 Å at 120° (1.50 nm²) that is 25 Å high.", "dft": "Plane-wave PAW DFT, with a cutoff of 570 eV (around which the plane waves fade out), the Γ point alone, Gaussian smearing of 0.01 eV and a dipole correction. Each gas is one molecule in a box, at the same cutoff. Structures were converged on r²SCAN+rVV10's own forces, to 0.03 eV/Å unless a doubt says otherwise, by our optimiser, in which a learned potential only chooses the next point. Each energy is then a single point with a search for lower electronic states, magnetic ones included. The values in HSE06-D3(BJ), rev-vdW-DF2, RPBE and ωB97M-V are such single points on r²SCAN+rVV10's structures, and not those methods' own minima or saddles. RPBE has no dispersion term, so can put a state that dispersion binds, as it does a large adsorbed molecule, far too high.", "search": "Paths were searched with the potential PET-MAD (PET-MAD-S 1.6, learned from r²SCAN without spin), with D3(BJ) added. From 4 choices of reacting atoms it relaxed 128 poses with the bonds half made, tried to climb from 11 of them to saddles, and drove the bonds from 42 other starts, and found 0 paths. One of the lowest paths was then tried in DFT. Each saddle has a negative curvature in DFT, and was followed down on both sides. A lower path, or another reaction altogether, may exist. Any barrier between the gas and the path's start wasn't searched for in DFT. Beside those counts, a second search from 27 new starts, with another learned potential, offered DFT one further path. The path that is given came from it. The lowest product was also sought by a second search, from new starts. Paths were only sought at the bonds that have a relay nearby, but products at any of the site's like bonds. Adsorbed forms were then sought again, by 113 relaxations on PET-MAD, this time also keeping those in which a proton passes to a base. Some began on the nearby NH₂ groups, which was only tried for hydrogen halides. DFT relaxed none of the new forms.", "clusters": "A value “on a cluster” is the slab's in ωB97M-V, plus the named method's less ωB97M-V's on H14FN5Si3, which is cut from each structure around the reacting atoms, with H on its 9 cut bonds. A gas is its own cluster. Those runs are the DFT code's, all-electron and scalar-relativistic, with the functionals in x2c-TZVPPall with added diffuse functions, and with no counterpoise correction. CCSD(T) is on restricted Hartree–Fock orbitals, with a frozen core and frozen natural orbitals, in x2c-TZVPPall, and MP2 adds the step to x2c-QZVPPall with diffuse functions, without extrapolating. Whatever the cluster leaves out, such as most of a molecule's binding by dispersion, stays the hybrid's. As a test of the cut, the change from r²SCAN+rVV10 to ωB97M-V in the reaction energy differs by 0.00 eV between cluster and slab, or 0% of that value.", "zero_point_terms": "They are harmonic, from the vibrations of 14 atoms at and around the reacting bonds, with all the others held.", "warnings": "The optimiser's points go through the program's interface for dynamics, which can warn of a trajectory's energy whenever the search jumps to an unrelated structure. A real change of electronic state at a given structure shows against its single point, and is then listed as a doubt."}, "known_errors": ["Where 17 saddles from the same search were set against experiments, mostly for small molecules on silicon and metals, r²SCAN+rVV10's energy from the gas was off by 0.38 eV on average (70% of their mean size), and too low in 16. Against seven measured activation energies of eliminations from silanes, halodisilanes and germanes in the gas, r²SCAN+rVV10 with zero-point terms was off by 0.18 eV on average (8%), and missed our mark on the changes between like reactions (0.28 eV off, or about 100% of their mean size). On those molecules ωB97M-V (7%) and CCSD(T) (5%) met our marks. The highest step of one atom's removal didn't predict the measured activation energies of eight whole etches of Si and SiO₂, and missed our mark. Three of those, all by halogens or their atoms, had a stage for which no path to a stable product was found, and the other five were off by 0.8 eV on average (about 80%).", "In a random 44 steps with a whole barrier, a harder search from another seed moved that by a mean 0.04 eV (3%), and lowered no highest saddle by over 0.05 eV, but in two it found only a barrier 0.3 or 0.5 eV (5 or 48%) higher. Of eight with a partial or stray path, it lowered one by 1.05 eV (75% of those barriers' mean). Of 11 with no barrier, it gave a saddle in one. ", "Energies are electronic ones, extrapolated to no smearing, with no zero-point, thermal or entropy terms and no spin–orbit coupling. They hold for this slab and coverage, and the slab's size wasn't varied for this case.", "A lower adsorbed form may still lie nearby. "], "doubts": ["The crystal's own narrow channels run straight through the slab, to its held back.", "Some of these results are doubtful; see the notes after them."], "reacting_bonds": {"mechanism_searched": "The reacting Si atom gains F, and the N atom from which it parts gains H. The proton goes by way of a neighbouring group of the surface, which takes it and gives up one of its own.", "site_and_mechanism": "by a relay", "bonds_to_form": ["Si85–F160", "N103–H161", "N133–H127"], "bonds_to_break": ["F160–H161", "N103–H127", "Si85–N133"]}, "outcome": "Two saddles were found on the path.", "values": [{"quantity": "barrier, for a later part of the step", "definition": "The energy of saddle 1 less that of the adsorbed complex. It's the path's largest rise from a minimum to a later saddle. The path itself starts 1.14 eV above the latter, and no barrier between those two was calculated.", "eV": {"r²SCAN+rVV10": 1.57, "CCSD(T) on a cluster": 1.67, "HSE06-D3(BJ)": 1.67, "rev-vdW-DF2": 1.57, "RPBE": 1.77, "ωB97M-V": 1.65}, "agreement": "The slab's 4 methods with dispersion span 0.10 eV, or 6% of r²SCAN+rVV10's value.", "zero_point_term_to_add_eV": {"r²SCAN+rVV10": -0.03}}, {"quantity": "saddle's energy from the gas, for a later part of the step", "definition": "The energy of saddle 1 less that of the reactants apart. It's negative where the saddle lies below the gas's level.", "eV": {"r²SCAN+rVV10": 0.77, "CCSD(T) on a cluster": 1.04, "HSE06-D3(BJ)": 0.95, "rev-vdW-DF2": 0.84, "RPBE": 1.27, "ωB97M-V": 0.97}, "agreement": "The slab's 4 methods with dispersion agree on the sign, and span 0.20 eV, or 26% of r²SCAN+rVV10's value. RPBE, without dispersion, has the same sign as r²SCAN+rVV10.", "zero_point_term_to_add_eV": {"r²SCAN+rVV10": 0.05}}, {"quantity": "reverse barrier, for a part of the step", "definition": "The energy of saddle 1 less that of the path's end. It's the largest such rise on the way back from the path's end.", "eV": {"r²SCAN+rVV10": 2.19, "CCSD(T) on a cluster": 2.38, "HSE06-D3(BJ)": 2.23, "rev-vdW-DF2": 2.12, "RPBE": 2.41, "ωB97M-V": 2.33}, "agreement": "The slab's 4 methods with dispersion span 0.21 eV, or 10% of r²SCAN+rVV10's value.", "zero_point_term_to_add_eV": {"r²SCAN+rVV10": -0.05}}, {"quantity": "adsorption energy", "definition": "The energy of the adsorbed complex less that of the reactants apart. It's negative where the gas binds, before it reacts. Only places near the reacting sites were searched.", "eV": {"r²SCAN+rVV10": -0.8, "CCSD(T) on a cluster": -0.64, "HSE06-D3(BJ)": -0.72, "rev-vdW-DF2": -0.73, "RPBE": -0.5, "ωB97M-V": -0.68}, "agreement": "The slab's 4 methods with dispersion agree on the sign, and span 0.12 eV, or 15% of r²SCAN+rVV10's value. RPBE, without dispersion, has the same sign as r²SCAN+rVV10.", "zero_point_term_to_add_eV": {"r²SCAN+rVV10": 0.08}}, {"quantity": "reaction energy", "definition": "The energy of the products apart less that of the reactants apart. It's negative where the step releases energy. The surface after was relaxed from this path's end, and may not be in its lowest form.", "eV": {"r²SCAN+rVV10": -1.02, "CCSD(T) on a cluster": -0.96, "HSE06-D3(BJ)": -0.87, "rev-vdW-DF2": -0.92, "RPBE": -1.13, "ωB97M-V": -0.97}, "agreement": "The slab's 4 methods with dispersion agree on the sign, and span 0.15 eV, or 15% of r²SCAN+rVV10's value. RPBE, without dispersion, has the same sign as r²SCAN+rVV10.", "zero_point_term_to_add_eV": {"r²SCAN+rVV10": 0.01}}, {"quantity": "reaction energy before anything leaves", "definition": "The energy of the path's end less that of the reactants apart.", "eV": {"r²SCAN+rVV10": -1.43, "CCSD(T) on a cluster": -1.34, "HSE06-D3(BJ)": -1.27, "rev-vdW-DF2": -1.28, "RPBE": -1.14, "ωB97M-V": -1.36}, "agreement": "The slab's 4 methods with dispersion agree on the sign, and span 0.16 eV, or 11% of r²SCAN+rVV10's value. RPBE, without dispersion, has the same sign as r²SCAN+rVV10.", "zero_point_term_to_add_eV": {"r²SCAN+rVV10": 0.1}}, {"quantity": "desorption energy of what leaves", "definition": "The energy of the products apart less that of the path's end. It includes the surface's relaxation afterwards, and no barrier to it was searched for.", "eV": {"r²SCAN+rVV10": 0.41, "CCSD(T) on a cluster": 0.39, "HSE06-D3(BJ)": 0.4, "rev-vdW-DF2": 0.36, "RPBE": 0.01, "ωB97M-V": 0.39}, "agreement": "The slab's 4 methods with dispersion agree on the sign, and span 0.05 eV, or 12% of r²SCAN+rVV10's value.", "zero_point_term_to_add_eV": {"r²SCAN+rVV10": -0.09}}], "notes": ["Where two minima follow each other on the path, the saddle between them wasn't located. They can differ in conformation or in bonding.", "A separate search over sites and conformers found no product of this equation alone that lies more than 0.05 eV below this path's.", "No rate is given, since the barrier or the vibrations that were calculated don't support one."], "states": {"about": "All of these are r²SCAN+rVV10's, unless a key names another method. An atom's number is its place in the cell, and a bonded neighbour is any atom within about 1.3 times the sum of the covalent radii, which at a saddle can be a mere contact. Energies count from the surface before the step, with any arriving gas far away. An imaginary wavenumber is from DFT's curvature along a direction that the optimiser's model gave, so its size is a lower limit. Stiff vibrations are the harmonic ones above 1300 cm⁻¹, of the atoms around the reacting bonds alone. A slab's gap and edges are those of the whole thin slab at its k-points, surface states and underside included, so they aren't the material's own. Where a molecule has no bound empty level, its LUMO is a state of its box. The dipole is the whole cell's, and is positive where its positive end is on top.", "in_order": [{"state": "the surface before the step", "is": "a minimum", "lengths_Å": {"N133–H127": 2.75, "N103–H127": 1.02, "Si85–N133": 1.73}, "stiff_vibrations_per_cm": [1537, 3417, 3418, 3525, 3625], "bonded_neighbours_Å": {"Si85": "N99 1.71, N94 1.73, N133 1.73, N79 1.73", "N103": "H127 1.02, Si67 1.71, Si93 1.71", "H127": "N103 1.02", "N133": "H139 1.01, H136 1.01, Si85 1.73"}, "bader_charges_e": {"Si85": 3.22, "N103": -2.03, "H127": 0.41, "N133": -1.57}, "gap_eV": {"r²SCAN+rVV10": 3.73, "HSE06-D3(BJ)": 4.21}, "band_edges_from_the_vacuum_eV": {"r²SCAN+rVV10": {"highest_filled": -4.25, "lowest_empty": -0.52}, "HSE06-D3(BJ)": {"highest_filled": -4.84, "lowest_empty": -0.63}}, "dipole_e_Å": 0.76}, {"state": "the arriving gas", "is": "a molecule of HF", "lengths_Å": {"F160–H161": 0.92}, "stiff_vibrations_per_cm": [4095], "bonded_neighbours_Å": {"F160": "H161 0.92", "H161": "F160 0.92"}, "bader_charges_e": {"F160": -0.72, "H161": 0.72}, "homo_lumo_gap_eV": {"r²SCAN+rVV10": 9.73, "HSE06-D3(BJ)": 10.74}}, {"state": "the adsorbed complex", "is": "a minimum off the path, the lowest that was found with the gas whole, which may lie at another site", "energy_eV": -0.8, "lengths_Å": {"F160–H161": 1.02, "H161–N133": 1.47, "H161–Si85": 2.54}, "stiff_vibrations_per_cm": [1590, 2206, 3377, 3412, 3505, 3564], "bonded_neighbours_Å": {"Si85": "N99 1.70, N94 1.71, N79 1.73, N133 1.76", "N133": "H139 1.01, H136 1.02, Si85 1.76", "F160": "H161 1.02", "H161": "F160 1.02"}, "bader_charges_e": {"Si85": 3.22, "N133": -1.53, "F160": -0.8, "H161": 0.68, "sum over the atoms from the gas": -0.12}, "gap_eV": {"r²SCAN+rVV10": 3.96, "HSE06-D3(BJ)": 4.49}, "dipole_e_Å": 0.33}, {"state": "the path's start", "is": "a minimum", "energy_eV": 0.34, "lengths_Å": {"Si85–F160": 1.82, "N103–H161": 1.08, "N133–H127": 2.7, "F160–H161": 3.44, "N103–H127": 1.04, "Si85–N133": 1.77}}, {"state": "saddle 1", "is": "a saddle", "energy_eV": 0.77, "lengths_Å": {"Si85–F160": 1.79, "N103–H161": 1.03, "N133–H127": 1.41, "F160–H161": 3.69, "N103–H127": 1.18, "Si85–N133": 1.82}, "angles_deg": {"H161–F160–Si85": 47, "N133–Si85–F160": 81, "F160–H161–N103": 110, "H127–N103–H161": 94, "N103–H127–N133": 150, "Si85–N133–H127": 107}, "imaginary_wavenumber_per_cm": 602, "stiff_vibrations_per_cm": [1545, 1602, 1814, 3264, 3481, 3514, 3588], "bonded_neighbours_Å": {"Si85": "N94 1.73, N99 1.73, N133 1.82, N79 1.97, F160 1.79", "N103": "H161 1.03, H127 1.18, Si93 1.78, Si67 1.81", "H127": "N103 1.18", "N133": "H139 1.01, H136 1.01, Si85 1.82", "F160": "Si85 1.79", "H161": "N103 1.03"}, "bader_charges_e": {"Si85": 3.23, "N103": -1.84, "H127": 0.52, "N133": -1.49, "F160": -0.89, "H161": 0.39}, "gap_eV": {"r²SCAN+rVV10": 3.81, "HSE06-D3(BJ)": 4.34}, "dipole_e_Å": 0.48}, {"state": "intermediate 1", "is": "a minimum", "energy_eV": 0.39, "lengths_Å": {"Si85–F160": 1.8, "N103–H161": 1.02, "N133–H127": 1.03, "F160–H161": 3.31, "N103–H127": 1.82, "Si85–N133": 1.91}}, {"state": "intermediate 2", "is": "a minimum", "energy_eV": 0.36, "lengths_Å": {"Si85–F160": 1.76, "N103–H161": 1.02, "N133–H127": 1.01, "F160–H161": 3.03, "N103–H127": 2.46, "Si85–N133": 2.02}}, {"state": "saddle 2", "is": "a saddle", "energy_eV": 0.41, "lengths_Å": {"Si85–F160": 1.7, "N103–H161": 1.01, "N133–H127": 1.01, "F160–H161": 2.48, "N103–H127": 2.61, "Si85–N133": 2.27}, "angles_deg": {"H161–F160–Si85": 75, "N133–Si85–F160": 69, "F160–H161–N103": 160, "H127–N103–H161": 40, "N103–H127–N133": 89, "Si85–N133–H127": 107}, "imaginary_wavenumber_per_cm": 91, "stiff_vibrations_per_cm": [1632, 1662, 3427, 3503, 3552, 3554, 3577], "bonded_neighbours_Å": {"Si85": "F160 1.70, N99 1.72, N94 1.73, N79 1.79, N133 2.27", "N103": "H161 1.01, Si93 1.72, Si67 1.73", "H127": "N133 1.01", "N133": "H127 1.01, H139 1.01, H136 1.02, Si85 2.27", "F160": "Si85 1.70", "H161": "N103 1.01"}, "bader_charges_e": {"Si85": 3.22, "N103": -1.98, "H127": 0.38, "N133": -1.15, "F160": -0.89, "H161": 0.37}, "gap_eV": {"r²SCAN+rVV10": 3.72, "HSE06-D3(BJ)": 4.25}, "dipole_e_Å": 0.63}, {"state": "the path's end", "is": "a minimum", "energy_eV": -1.43, "lengths_Å": {"Si85–F160": 1.61, "N103–H161": 1.01, "N133–H127": 1.01, "F160–H161": 2.33, "N103–H127": 4.37, "Si85–N133": 4.41}, "stiff_vibrations_per_cm": [1662, 1689, 3399, 3401, 3515, 3535, 3590], "bonded_neighbours_Å": {"Si85": "F160 1.61, N99 1.69, N94 1.71, N79 1.71", "N103": "H161 1.01, Si67 1.70, Si93 1.71", "H127": "N133 1.01", "N133": "H127 1.01, H139 1.01, H136 1.02", "F160": "Si85 1.61", "H161": "N103 1.01"}, "bader_charges_e": {"Si85": 3.26, "N103": -2.02, "H127": 0.35, "N133": -1.12, "F160": -0.9, "H161": 0.41}, "gap_eV": {"r²SCAN+rVV10": 3.82, "HSE06-D3(BJ)": 4.31}, "dipole_e_Å": 0.64}, {"state": "the surface after the step", "is": "a minimum", "lengths_Å": {"Si85–F160": 1.62, "N103–H161": 1.01, "F160–H161": 2.11}, "stiff_vibrations_per_cm": [3400, 3588], "bonded_neighbours_Å": {"Si85": "F160 1.62, N99 1.70, N94 1.71, N79 1.71", "N103": "H161 1.01, Si67 1.71, Si93 1.71", "F160": "Si85 1.62", "H161": "N103 1.01"}, "bader_charges_e": {"Si85": 3.26, "N103": -2.02, "F160": -0.89, "H161": 0.4}, "gap_eV": {"r²SCAN+rVV10": 3.94, "HSE06-D3(BJ)": 4.44}, "band_edges_from_the_vacuum_eV": {"r²SCAN+rVV10": {"highest_filled": -4.52, "lowest_empty": -0.58}, "HSE06-D3(BJ)": {"highest_filled": -5.12, "lowest_empty": -0.68}}, "dipole_e_Å": 0.53}, {"state": "the leaving gas", "is": "a molecule of NH₃", "lengths_Å": {"N133–H127": 1.01}, "stiff_vibrations_per_cm": [1669, 1669, 3474, 3591, 3592], "bonded_neighbours_Å": {"H127": "N133 1.01", "N133": "H127 1.01, H139 1.01, H136 1.01"}, "bader_charges_e": {"H127": 0.35, "N133": -1.05}, "homo_lumo_gap_eV": {"r²SCAN+rVV10": 6.23, "HSE06-D3(BJ)": 6.76}}]}, "structures": {"about": "Positions in Å of the reacting groups and the atoms that hold them, with the vacuum along +z. The minima and saddles are r²SCAN+rVV10's. The slab is periodic in its plane, so two bonded atoms may be printed a cell apart.", "the path's start": "Si67 2.67 -0.12 11.51; N79 1.92 1.39 11.65; Si85 1.46 2.27 13.38; Si93 1.10 -2.51 13.00; N94 2.20 3.82 13.16; N99 -0.19 2.36 12.93; N103 2.20 -1.11 12.96; H127 3.07 -1.40 13.45; N133 2.39 1.07 14.30; H136 3.34 0.88 14.00; H139 2.36 1.27 15.28; F160 0.83 2.63 15.04; H161 1.92 -0.32 13.65", "saddle 1": "Si67 2.65 -0.12 11.50; N79 1.97 1.43 11.62; Si85 1.52 2.24 13.36; Si93 1.07 -2.54 13.01; N94 2.23 3.81 13.17; N99 -0.15 2.30 12.93; N103 1.83 -0.93 12.90; H127 2.23 -0.24 13.77; N133 2.58 1.04 14.23; H136 3.53 1.10 13.89; H139 2.56 1.25 15.22; F160 0.93 2.52 15.03; H161 0.94 -0.41 12.79", "saddle 2": "Si67 2.66 -0.19 11.58; N79 1.95 1.38 11.64; Si85 1.51 2.18 13.18; Si93 1.12 -2.46 13.00; N94 2.24 3.75 13.25; N99 -0.15 2.51 12.84; N103 2.10 -1.04 12.97; H127 2.74 0.51 14.98; N133 3.18 1.14 14.32; H136 3.92 0.65 13.83; H139 3.57 1.90 14.86; F160 0.99 1.71 14.73; H161 1.67 -0.41 13.63", "the path's end": "Si67 2.67 -0.20 11.56; N79 1.97 1.39 11.54; Si85 1.53 2.25 12.96; Si93 1.14 -2.43 13.02; N94 2.19 3.81 13.17; N99 -0.16 2.41 12.95; N103 2.14 -1.04 12.94; H127 4.18 -0.28 16.72; N133 4.03 -0.08 15.74; H136 4.88 0.34 15.38; H139 3.29 0.62 15.69; F160 1.99 1.43 14.27; H161 2.62 -0.77 13.79"}, "notes_on_the_results": {"doubts": ["The path's start lies 1.14 eV above the adsorbed complex. No path up to it was converged, so a higher saddle may lie there.", "At the path's start F160–H161 parted already. No saddle was located for that, and one may lie higher."]}, "run_times": ["search for the step's paths with the learned potential PET-MAD and D3(BJ) (161 atoms): 19,337 s on 16 vCPUs (AMD EPYC).", "starts for a second search with the learned potential PET-MAD and D3(BJ) (161 atoms): 414 s on 8 vCPUs (Intel Xeon).", "searches for saddles and their ends with a learned potential, and not DFT (161 atoms): 132 s on one shared H100.", "single points on a second search's paths with the learned potential PET-MAD and D3(BJ) (161 atoms): 245 s on 4 vCPUs (AMD EPYC).", "r²SCAN+rVV10 relaxation, with the learned potential PET-MAD choosing the steps, 10 runs (157 to 161 atoms): 33 to 322 s each on 16 vCPUs (AMD EPYC, Intel Xeon).", "r²SCAN+rVV10 single point, with a search for lower electronic states, 16 runs (157 to 161 atoms): 47 to 241 s each on 16 vCPUs (AMD EPYC, Intel Xeon).", "r²SCAN+rVV10 relaxation of a molecule in the DFT code, with the learned potential PET-MAD choosing the steps, 3 runs (2 to 4 atoms): 11 to 21 s each on 8 vCPUs (AMD EPYC).", "r²SCAN+rVV10 single point of a molecule in the DFT code, with a search for lower electronic states, 3 runs (2 to 4 atoms): 12 to 21 s each on 8 vCPUs (AMD EPYC).", "r²SCAN+rVV10 search for saddles and their ends in the DFT code, with the learned potential PET-MAD choosing the steps (161 atoms): 520 s on 16 vCPUs (AMD EPYC).", "search for the lowest product with the learned potential PET-MAD and D3(BJ), 2 runs (161 atoms): 376 to 442 s each on 16 vCPUs (AMD EPYC).", "first guesses at the step's saddles with the learned potential PET-MAD and D3(BJ) (161 atoms): 497 s on 16 vCPUs (Intel Xeon).", "relaxations with a learned potential, and not DFT (157 atoms): 25 s on one shared H100.", "checks of the proposed structures with the learned potential PET-MAD and D3(BJ) (161 atoms): 54 s on 8 vCPUs (AMD EPYC).", "rev-vdW-DF2 single point of a molecule in the DFT code, with a search for lower electronic states, 2 runs (2 to 4 atoms): 9 to 11 s each on 8 vCPUs (AMD EPYC).", "RPBE single point of a molecule in the DFT code, with a search for lower electronic states, 2 runs (2 to 4 atoms): 6 to 8 s each on 8 vCPUs (AMD EPYC).", "HSE06-D3(BJ) single point of a molecule in the DFT code, with a search for lower electronic states, 2 runs (2 to 4 atoms): 10 to 12 s each on 8 vCPUs (AMD EPYC).", "ωB97M-V single point of a molecule in the DFT code, with a search for lower electronic states, 2 runs (2 to 4 atoms): 30 to 32 s each on 8 vCPUs (AMD EPYC).", "rev-vdW-DF2 single point, with a search for lower electronic states (159 atoms): 31 s on 16 vCPUs (AMD EPYC).", "RPBE single point, with a search for lower electronic states (159 atoms): 23 s on 16 vCPUs (AMD EPYC).", "HSE06-D3(BJ) single point, with a search for lower electronic states (159 atoms): 17 s on one H200.", "ωB97M-V single point, with a search for lower electronic states (159 atoms): 26 s on one H200.", "rev-vdW-DF2 single points on 5 structures in the DFT code, with a search for lower electronic states (161 atoms): 220 s on 16 vCPUs (AMD EPYC).", "RPBE single points on 5 structures in the DFT code, with a search for lower electronic states (161 atoms): 360 s on 16 vCPUs (Intel Xeon).", "HSE06-D3(BJ) single points on 5 structures in the DFT code, with a search for lower electronic states (161 atoms): 868 s on 16 vCPUs (AMD EPYC).", "ωB97M-V single points on 5 structures in the DFT code, with a search for lower electronic states (161 atoms): 7,449 s on 16 vCPUs (Intel Xeon).", "r²SCAN+rVV10 force constants by finite differences in the DFT code, 6 runs (157 to 161 atoms): 490 to 3,491 s each on 16 vCPUs (AMD EPYC, Intel Xeon).", "r²SCAN+rVV10 force constants by finite differences in the DFT code, 2 runs (2 to 4 atoms): 25 to 42 s each on 8 vCPUs (AMD EPYC).", "search for adsorbed complexes with the learned potential PET-MAD and D3(BJ) (161 atoms): 1,262 s on 16 vCPUs (AMD EPYC).", "single points of a molecule or a capped cluster in HSE06-D3(BJ), ωB97M-V, r²SCAN+rVV10, in a triple-zeta basis, in the DFT code, 8 runs (2 to 23 atoms): 3 to 97 s each on 8 vCPUs (AMD EPYC, Intel Xeon).", "CCSD(T) of a molecule or a capped cluster in a triple-zeta basis, with MP2 in a quadruple-zeta one, in the DFT code, 6 runs (19 to 23 atoms): 176 to 806 s each on 16 vCPUs (AMD EPYC, Intel Xeon, Intel Xeon 6975P-C).", "CCSD(T) of a molecule or a capped cluster in a triple-zeta basis, with MP2 in a quadruple-zeta one, in the DFT code, 2 runs (2 to 4 atoms): 4 s each on 8 vCPUs (AMD EPYC)."]}